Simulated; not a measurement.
{"formula": "Sr4GeTe5", "space_group": "I4", "property": "electronic permittivity and Born charges", "method": {"name": "HSE06 perturbation theory, with the ions held, on the structure from r²SCAN+rVV10", "program": "dft", "known_error": "In our tests of HSE06 on 19 crystals without moments, the electronic permittivity was typically 2% from the measured one, and at worst 35% too low."}, "notes": ["The indices and the reflectance, at normal incidence, hold well below the gap and above the vibrations, and the polarisability is by Clausius and Mossotti's relation. A single permittivity is a mean over directions, and the single index and the reflectance follow from the mean electronic permittivity. The principal indices are listed lowest first, and the birefringence is their spread.", "Tensors have x along a and y in the plane of a and b, and a Born tensor is that of the atom at its site's listed position, with a row for each direction of the field. An element's sites are numbered in the structure's order.", "The structure's stability wasn't tested in HSE06.", "The values leave out spin–orbit coupling.", "The remaining notes are on the crystal's structure and ground state.", "The gap in r²SCAN+rVV10 is typically 20 to 30% too narrow, by our tests.", "With spin–orbit coupling a gap in r²SCAN+rVV10 is usually too narrow, so it needn't be nearer the real one than the gap without."], "caution": "Some of these results are doubtful; see the notes after them.", "values": {"electronic_permittivity": 6.61, "refractive_index": 2.57, "principal_refractive_indices": [2.483, 2.614, 2.614], "birefringence": 0.131, "reflectance_below_the_gap": 0.194, "electronic_polarisability_Å3_per_formula_unit": 55.2, "electronic_permittivity_tensor": [[6.83, 0, 0], [0, 6.83, 0], [0, 0, 6.17]], "born_charges_e": [{"site": "Sr", "mean": 2.38, "tensor": [[2.66, 0.1, -0.02], [0.06, 2.11, -0.02], [-0.1, -0.35, 2.35]]}, {"site": "Ge", "mean": 3.33, "tensor": [[3.91, -0.03, 0], [0.03, 3.91, 0], [0, 0, 2.17]]}, {"site": "Te1", "mean": -2.19, "tensor": [[-1.93, 0.08, 0], [-0.08, -1.93, 0], [0, 0, -2.69]]}, {"site": "Te2", "mean": -2.66, "tensor": [[-2.46, -0.34, -0.07], [-0.28, -3.3, -0.14], [-0.1, -0.24, -2.22]]}]}, "structure": {"cell": {"a": 10.361, "c": 6.616}, "sites": [["Sr", "8c", 0.0971, 0.301, 0], ["Ge", "2a", 0, 0, 0.4568], ["Te", "2a", 0, 0, 0.0395], ["Te", "8c", 0.0957, 0.2864, 0.4991]], "relaxed_in": "r²SCAN+rVV10", "starting_structure": "a calculated one from the Alexandria database"}, "ground_state": {"method": "r²SCAN+rVV10", "program": "dft", "energy_above_hull_meV_per_atom": 57, "magnetic_order": "none"}, "notes_on_the_results": {"notes": ["Those differ slightly, which adds to the error of any difference between the runs, and can by itself fail a check.", "The field's k-mesh was a little too coarse. So HSE06's response is corrected by two thirds of the change that r²SCAN shows from that mesh to a converged one, since HSE06's electronic permittivity changed by about that share in our tests. Uncorrected, the mean electronic permittivity is 6.52."]}, "run_times": {"this_property": ["HSE06 single point (10 atoms, 3×3×3 k-mesh): 15 s on 16 vCPUs (AMD EPYC).", "HSE06 DFPT permittivity and Born charges with their ground state (10 atoms, 3×3×3 k-mesh): 8.7 min on 32 vCPUs (Intel Xeon).", "r²SCAN DFPT permittivity and Born charges with their ground state (10 atoms, 3×3×3 k-mesh): 42 s on 16 vCPUs (AMD EPYC).", "r²SCAN DFPT permittivity and Born charges with their ground state (10 atoms, 45 k-points, 6×6×6 k-mesh for the density and further k-points of its own for the field's response): 51 s on 16 vCPUs (AMD EPYC).", "Together these used 5.1 vCPU-hours."]}}